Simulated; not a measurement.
{"material": "amorphous La₀.₈Be₀.₂O₁.₀₂N₀.₂₅ on monolayer WS₂", "family": "amorphous insulators on monolayer channels", "design": {"channel": "WS2", "host": "La", "guest": "Be", "share": 0.2, "nitrogen": 0.2}, "what": "one periodic stack of amorphous La₀.₈Be₀.₂O₁.₀₂N₀.₂₅ and monolayer WS₂, with two interfaces", "formula": "Be10La39W12H8N13O53S24", "method": "A stack is periodic, with one perfect trigonal prismatic sheet of 12 formula units between the two faces of a film of the insulator. The film was melted and quenched alone by the learned potential PET-MAD, with every mass set to 25 u, and four hydrogens on each face, which extra anions balance (two H₂O in an oxide). Restraints kept it within 21 Å, the anions apart, and each hydrogen on an anion near its face. That potential, with D3's dispersion, laid the sheet on the film and set the stack's height. Then r²SCAN+rVV10 relaxed its atoms for up to about eight steps at Γ, and r²SCAN at one other k-point lined up the sheet and the film's middle by the potentials at their atoms. The insulator's edges are medians over 6 cells of the glass alone, which PET-MAD quenched and r²SCAN relaxed. They are from PBE0 with 1/ε∞ of exact exchange, in one snapshot of PET-MAD's zero-point and 300 K vibrations. The sheet is cut from the 2H crystal, as r²SCAN+rVV10 relaxes that. Its edges are the free sheet's in HSE06, each moved as spin–orbit coupling moves r²SCAN's. The code is our DFT code, but for the crystal, the spin–orbit shifts and the glass's ε∞, which are VASP's.", "check_against_measurements": {"summary": "This method failed its check, against 20 barriers for holes by photoemission on MoS₂ and WS₂ of one or more layers. A change of insulator was 1.31 eV off (root mean square), where 0.5 was allowed and predicting no change gives 1.28. The values were 1.0 eV off, and the worst, one each of TiO₂ and ZnO, 2.5 eV. Three changes of channel on silica were 0.95 eV off, against 0.57. Six conduction edges by internal photoemission were from 0.4 eV too low to 1.4 eV too high. These figures are from before hydrogen was tethered to the anions in the melt. The channel's gap, which the barrier for electrons subtracts, is unchecked, as are the density, the permittivity and the bonds.", "properties": {}}, "caveats": ["The barriers rest on the dipoles of the film's faces, which the potential and the assumed amount of hydrogen set, and the standard errors leave that out. The potential feels no long-range field, and nothing keeps a film unpolarised. So a stack's barriers are for the film's middle, between faces whose own can differ by 2 eV. An insulator that is grown on a sheet may meet it quite differently, and its screening of the sheet's gap isn't included.", "A stack has a gap if r²SCAN gives it over 0.3 eV at its one k-point. The others are averaged in, and the mean is unsound if they are the majority.", "By our own rule, a cell is partly crystallised if its cations' strongest Bragg peak is over half a perfect crystal's. Glassy ones have 0.15 to 0.4 of it, and some lie between.", "The hybrid's gaps of these glasses can miss those of real films by about 2 eV either way. Silica's is 9.9 eV against a measured 8.9 (Afanas'ev and Stesmans, 2000).", "The quick quench leaves defects in some films, such as molecules of water, or silicon with under four anions."], "this_stack": {"electron_barrier_ev": null, "hole_barrier_ev": null, "r2scan_gap_at_one_k_point_ev": 0.084}, "mean_of_all_stacks": {"electron_barrier_ev": null, "hole_barrier_ev": null, "percent_with_a_gap": 6.25}, "partly_crystallised": false, "strongest_bragg_peak_of_the_cations": 0.259, "closest_pair_across_without_hydrogen": {"atoms": "S–O", "angstrom": 3.0}, "hydrogens_on_no_anion": 0, "oxygens_with_two_or_more_hydrogens": 0, "quench_ps": 15.0, "structure_from_learned_potential": {"lattice_angstrom": [[10.97, 0.0, 0.0], [-5.485, 9.5, 0.0], [0.0, 0.0, 25.911]], "sites_fractional": [["W", 0.1559, 0.6129, 0.0625], ["S", 0.8223, 0.2785, 0.0009], ["S", 0.8218, 0.2808, 0.1223], ["W", 0.3232, 0.9473, 0.0623], ["S", 0.9909, 0.6137, 0.0017], ["S", 0.9879, 0.6133, 0.1227], ["W", 0.1563, 0.1131, 0.0615], ["S", 0.8245, 0.7789, 0.0023], ["S", 0.8223, 0.7793, 0.121], ["W", 0.3218, 0.4467, 0.0614], ["S", 0.9885, 0.1133, 0.0015], ["S", 0.9899, 0.1142, 0.1217], ["W", 0.489, 0.7792, 0.0627], ["S", 0.1553, 0.4473, 0.0013], ["S", 0.1565, 0.447, 0.1226], ["W", 0.4878, 0.2784, 0.0608], ["S", 0.157, 0.947, 0.0019], ["S", 0.1562, 0.9475, 0.1225], ["W", 0.6544, 0.613, 0.0608], ["S", 0.3221, 0.2799, 0.0007], ["S", 0.3222, 0.2801, 0.1212], ["W", 0.8222, 0.9465, 0.062], ["S", 0.4884, 0.6141, 0.0012], ["S", 0.4891, 0.6119, 0.1223], ["W", 0.6557, 0.1137, 0.062], ["S", 0.3229, 0.7798, 0.0018], ["S", 0.3229, 0.7806, 0.123], ["W", 0.824, 0.4464, 0.0608], ["S", 0.4893, 0.1122, 0.0011], ["S", 0.4897, 0.1147, 0.1224], ["W", 0.9915, 0.7803, 0.0621], ["S", 0.6556, 0.4463, 0.0004], ["S", 0.6561, 0.4461, 0.119], ["W", 0.9893, 0.2813, 0.062], ["S", 0.6551, 0.9457, 0.0027], ["S", 0.6561, 0.947, 0.1227], ["O", 0.1864, 0.7513, 0.5159], ["O", 0.3062, 0.0779, 0.7902], ["O", 0.2794, 0.3784, 0.7877], ["La", 0.3499, 0.3239, 0.4681], ["La", 0.3614, 0.6153, 0.4001], ["La", 0.0813, 0.768, 0.293], ["Be", 0.6813, 0.7736, 0.3032], ["La", 0.5215, 0.0928, 0.8374], ["N", 0.909, 0.5878, 0.7047], ["La", 0.7056, 0.4157, 0.42], ["O", 0.2403, 0.6543, 0.7536], ["O", 0.609, 0.5978, 0.8788], ["O", 0.6543, 0.4587, 0.3063], ["O", 0.8777, 0.6043, 0.3653], ["O", 0.5494, 0.7142, 0.3397], ["O", 0.9655, 0.0162, 0.6741], ["Be", 0.2207, 0.9143, 0.8004], ["N", 0.8988, 0.9844, 0.8045], ["N", 0.2758, 0.7489, 0.6201], ["O", 0.5066, 0.7838, 0.7972], ["O", 0.7015, 0.6631, 0.7733], ["La", 0.3656, 0.0186, 0.3969], ["O", 0.9384, 0.4239, 0.5622], ["La", 0.7388, 0.0459, 0.36], ["O", 0.2943, 0.3979, 0.3575], ["O", 0.8447, 0.2726, 0.6771], ["N", 0.7674, 0.9507, 0.4393], ["O", 0.3169, 0.8567, 0.8235], ["O", 0.9755, 0.2273, 0.3618], ["La", 0.5929, 0.2027, 0.2791], ["La", 0.6349, 0.6416, 0.5285], ["La", 0.6746, 0.0032, 0.5146], ["N", 0.065, 0.8232, 0.776], ["O", 0.4698, 0.3991, 0.7001], ["La", 0.4618, 0.8292, 0.2639], ["La", 0.8542, 0.3601, 0.7581], ["La", 0.4477, 0.4635, 0.2913], ["Be", 0.5371, 0.1655, 0.4886], ["La", 0.7587, 0.5937, 0.2227], ["La", 0.3815, 0.3247, 0.6107], ["O", 0.515, 0.3425, 0.2235], ["O", 0.0358, 0.3661, 0.8241], ["O", 0.1584, 0.5996, 0.3537], ["O", 0.5325, 0.2944, 0.8769], ["O", 0.913, 0.4357, 0.4596], ["La", 0.0423, 0.4083, 0.303], ["N", 0.4939, 0.2322, 0.4414], ["O", 0.9535, 0.8114, 0.2341], ["O", 0.7859, 0.8902, 0.9011], ["N", 0.6471, 0.7182, 0.2448], ["O", 0.4782, 0.1619, 0.6237], ["O", 0.5148, 0.0096, 0.3391], ["O", 0.0363, 0.8812, 0.5971], ["La", 0.525, 0.4334, 0.8057], ["O", 0.1222, 0.8905, 0.3736], ["Be", 0.2008, 0.4243, 0.8272], ["La", 0.0998, 0.0691, 0.7554], ["O", 0.6796, 0.0393, 0.2565], ["O", 0.2146, 0.3965, 0.6363], ["O", 0.4069, 0.4689, 0.5458], ["O", 0.7315, 0.121, 0.7947], ["La", 0.011, 0.2741, 0.4519], ["La", 0.5165, 0.8652, 0.6369], ["N", 0.8867, 0.7217, 0.4856], ["N", 0.4431, 0.0012, 0.5016], ["O", 0.0545, 0.7719, 0.8946], ["La", 0.1179, 0.6268, 0.8455], ["O", 0.0698, 0.2064, 0.2595], ["La", 0.4441, 0.1372, 0.713], ["La", 0.703, 0.9082, 0.7508], ["La", 0.3291, 0.5235, 0.713], ["O", 0.6102, 0.9993, 0.89], ["La", 0.9519, 0.6544, 0.5628], ["Be", 0.0617, 0.9692, 0.6469], ["N", 0.9363, 0.137, 0.5311], ["N", 0.6971, 0.5219, 0.5934], ["O", 0.2058, 0.015, 0.6749], ["O", 0.5213, 0.7688, 0.5531], ["La", 0.9587, 0.1944, 0.6201], ["La", 0.7809, 0.7626, 0.4036], ["La", 0.5018, 0.7547, 0.8843], ["N", 0.1347, 0.1476, 0.4368], ["La", 0.1519, 0.7586, 0.6945], ["La", 0.0224, 0.9935, 0.5072], ["La", 0.8514, 0.9574, 0.2331], ["La", 0.2958, 0.9707, 0.5758], ["La", 0.0644, 0.6744, 0.4275], ["O", 0.7719, 0.3199, 0.3402], ["La", 0.8597, 0.1211, 0.8644], ["Be", 0.8099, 0.4836, 0.3201], ["O", 0.4425, 0.9239, 0.7256], ["La", 0.2559, 0.5734, 0.559], ["La", 0.8642, 0.7671, 0.845], ["La", 0.1097, 0.1147, 0.3496], ["O", 0.6935, 0.2528, 0.5128], ["O", 0.5594, 0.7135, 0.6834], ["O", 0.8926, 0.5588, 0.8116], ["O", 0.914, 0.5259, 0.2703], ["O", 0.2588, 0.1552, 0.5463], ["N", 0.8335, 0.9092, 0.3231], ["O", 0.2264, 0.4788, 0.4705], ["Be", 0.9377, 0.6574, 0.7624], ["La", 0.7036, 0.6004, 0.6834], ["Be", 0.3287, 0.8452, 0.4862], ["O", 0.2829, 0.5553, 0.8637], ["O", 0.5735, 0.5531, 0.4413], ["O", 0.6107, 0.2927, 0.7707], ["Be", 0.8514, 0.3676, 0.5119], ["O", 0.3216, 0.7946, 0.4303], ["La", 0.7197, 0.3041, 0.6107], ["O", 0.3035, 0.8938, 0.2608], ["O", 0.2826, 0.5516, 0.2533], ["O", 0.704, 0.069, 0.6038], ["Be", 0.3799, 0.8035, 0.7737], ["O", 0.3534, 0.1585, 0.3147], ["H", 0.459, 0.3011, 0.1931], ["H", 0.2704, 0.5344, 0.2165], ["H", 0.3178, 0.0791, 0.2908], ["H", 0.1266, 0.2366, 0.2287], ["H", 0.7852, 0.8778, 0.9378], ["H", 0.6035, 0.5515, 0.911], ["H", 0.0941, 0.8248, 0.9257], ["H", 0.5362, 0.3117, 0.9134]]}, "structure_after_r2scan": {"lattice_angstrom": [[10.97, 0.0, 0.0], [-5.485, 9.5, 0.0], [0.0, 0.0, 25.911]], "sites_fractional": [["W", 0.161, 0.5898, 0.0612], ["S", 0.8274, 0.2556, 0.9996], ["S", 0.8286, 0.2584, 0.1214], ["W", 0.3294, 0.9253, 0.0616], ["S", 0.9969, 0.5912, 1.0], ["S", 0.9944, 0.5901, 0.1217], ["W", 0.1615, 0.0893, 0.0606], ["S", 0.8299, 0.7561, 0.0008], ["S", 0.8281, 0.7569, 0.1202], ["W", 0.3278, 0.4246, 0.0604], ["S", 0.9943, 0.0904, 0.0003], ["S", 0.9956, 0.0913, 0.1207], ["W", 0.4951, 0.7562, 0.0621], ["S", 0.1607, 0.4241, 0.0], ["S", 0.1612, 0.4232, 0.1214], ["W", 0.4944, 0.2563, 0.0603], ["S", 0.1638, 0.9246, 0.001], ["S", 0.1619, 0.924, 0.1221], ["W", 0.6603, 0.5905, 0.0601], ["S", 0.3276, 0.257, 0.0], ["S", 0.3267, 0.2568, 0.1203], ["W", 0.8268, 0.9235, 0.0609], ["S", 0.494, 0.5915, 0.0001], ["S", 0.4945, 0.5885, 0.1219], ["W", 0.6611, 0.0912, 0.0612], ["S", 0.3289, 0.7577, 0.001], ["S", 0.3281, 0.7572, 0.1222], ["W", 0.8305, 0.4244, 0.0598], ["S", 0.4948, 0.0901, 0.0002], ["S", 0.4954, 0.092, 0.1221], ["W", 0.9973, 0.7575, 0.0609], ["S", 0.6617, 0.4237, 0.9996], ["S", 0.6636, 0.4239, 0.1191], ["W", 0.9942, 0.2577, 0.0606], ["S", 0.6589, 0.9235, 0.0018], ["S", 0.6614, 0.9244, 0.1224], ["O", 0.1872, 0.7626, 0.5161], ["O", 0.297, 0.0843, 0.791], ["O", 0.279, 0.3896, 0.7882], ["La", 0.351, 0.3311, 0.474], ["La", 0.3696, 0.6258, 0.401], ["La", 0.0825, 0.7754, 0.2955], ["Be", 0.6818, 0.7751, 0.3019], ["La", 0.5144, 0.0989, 0.8393], ["N", 0.9005, 0.5885, 0.7049], ["La", 0.7116, 0.4246, 0.4261], ["O", 0.2346, 0.6642, 0.7546], ["O", 0.6073, 0.6002, 0.8784], ["O", 0.66, 0.471, 0.3055], ["O", 0.8822, 0.6081, 0.3668], ["O", 0.5534, 0.7181, 0.3387], ["O", 0.9528, 0.018, 0.6745], ["Be", 0.2147, 0.9215, 0.8001], ["N", 0.895, 0.9934, 0.8048], ["N", 0.2761, 0.7578, 0.6217], ["O", 0.5002, 0.7893, 0.7972], ["O", 0.699, 0.6744, 0.7717], ["La", 0.3652, 0.0294, 0.4003], ["O", 0.9406, 0.4239, 0.5675], ["La", 0.7424, 0.0509, 0.3595], ["O", 0.2763, 0.4181, 0.3474], ["O", 0.8366, 0.2661, 0.6801], ["N", 0.7797, 0.9568, 0.4396], ["O", 0.312, 0.8667, 0.8246], ["O", 0.9747, 0.2343, 0.3602], ["La", 0.5924, 0.2092, 0.2837], ["La", 0.6348, 0.6535, 0.5289], ["La", 0.6748, 0.0133, 0.5138], ["N", 0.0587, 0.8247, 0.7769], ["O", 0.4782, 0.416, 0.7013], ["La", 0.4539, 0.8338, 0.2709], ["La", 0.8467, 0.3624, 0.7591], ["La", 0.4485, 0.4705, 0.2891], ["Be", 0.5395, 0.1762, 0.491], ["La", 0.7631, 0.5918, 0.2242], ["La", 0.3813, 0.3359, 0.6134], ["O", 0.5178, 0.3427, 0.2219], ["O", 0.0316, 0.3692, 0.8256], ["O", 0.1767, 0.6317, 0.3476], ["O", 0.5029, 0.2933, 0.8789], ["O", 0.9246, 0.4512, 0.4656], ["La", 0.0669, 0.4236, 0.3028], ["N", 0.4969, 0.2441, 0.4437], ["O", 0.9546, 0.8123, 0.2308], ["O", 0.7902, 0.8971, 0.9035], ["N", 0.6488, 0.7175, 0.2431], ["O", 0.4759, 0.1629, 0.625], ["O", 0.5151, 0.0145, 0.343], ["O", 0.0247, 0.88, 0.5986], ["La", 0.5246, 0.4421, 0.8017], ["O", 0.1174, 0.8967, 0.3761], ["Be", 0.1974, 0.4304, 0.8283], ["La", 0.0943, 0.0797, 0.7553], ["O", 0.6733, 0.0395, 0.2571], ["O", 0.2141, 0.4067, 0.6391], ["O", 0.4072, 0.4832, 0.5494], ["O", 0.7251, 0.1259, 0.7983], ["La", 0.0168, 0.2879, 0.4497], ["La", 0.5165, 0.8848, 0.6365], ["N", 0.8831, 0.7233, 0.4839], ["N", 0.4433, 0.0124, 0.5037], ["O", 0.0393, 0.7616, 0.899], ["La", 0.1125, 0.6346, 0.8418], ["O", 0.0679, 0.2065, 0.2568], ["La", 0.4346, 0.1421, 0.7136], ["La", 0.701, 0.9214, 0.7498], ["La", 0.3331, 0.5416, 0.714], ["O", 0.6024, 0.0017, 0.8938], ["La", 0.9499, 0.6566, 0.5612], ["Be", 0.0507, 0.973, 0.6471], ["N", 0.94, 0.1489, 0.5283], ["N", 0.6958, 0.5284, 0.5926], ["O", 0.1976, 0.0254, 0.6743], ["O", 0.5247, 0.7845, 0.5539], ["La", 0.9582, 0.206, 0.6187], ["La", 0.7834, 0.7621, 0.4021], ["La", 0.5005, 0.7564, 0.8822], ["N", 0.1426, 0.1617, 0.4358], ["La", 0.1431, 0.7629, 0.6933], ["La", 0.0176, 0.9989, 0.5027], ["La", 0.8494, 0.958, 0.2326], ["La", 0.2885, 0.9786, 0.5763], ["La", 0.0715, 0.6836, 0.4285], ["O", 0.7636, 0.3241, 0.3454], ["La", 0.8566, 0.1263, 0.8649], ["Be", 0.8124, 0.4862, 0.3228], ["O", 0.4392, 0.9342, 0.7278], ["La", 0.2575, 0.5853, 0.5606], ["La", 0.8595, 0.7724, 0.8435], ["La", 0.1087, 0.1192, 0.3493], ["O", 0.6983, 0.2623, 0.5131], ["O", 0.5568, 0.7296, 0.6826], ["O", 0.8809, 0.5615, 0.8117], ["O", 0.9169, 0.5274, 0.2724], ["O", 0.2554, 0.1647, 0.5486], ["N", 0.8343, 0.9121, 0.3209], ["O", 0.2302, 0.4884, 0.4695], ["Be", 0.9289, 0.6598, 0.7622], ["La", 0.7106, 0.6241, 0.6801], ["Be", 0.3329, 0.8551, 0.4879], ["O", 0.2769, 0.5616, 0.866], ["O", 0.5661, 0.5635, 0.4418], ["O", 0.6036, 0.2911, 0.7731], ["Be", 0.8585, 0.3707, 0.5161], ["O", 0.3314, 0.8044, 0.4327], ["La", 0.7173, 0.3139, 0.6136], ["O", 0.3074, 0.9124, 0.2618], ["O", 0.291, 0.5608, 0.2476], ["O", 0.7086, 0.0827, 0.6004], ["Be", 0.3754, 0.8137, 0.7742], ["O", 0.3526, 0.1687, 0.3159], ["H", 0.4541, 0.2887, 0.1946], ["H", 0.2854, 0.5518, 0.2105], ["H", 0.3183, 0.0883, 0.292], ["H", 0.1321, 0.2334, 0.228], ["H", 0.7892, 0.8721, 0.939], ["H", 0.5971, 0.5319, 0.9041], ["H", 0.1075, 0.8467, 0.9159], ["H", 0.4353, 0.2758, 0.906]]}, "definitions": "The barrier for holes is the channel's valence edge less the insulator's, and that for electrons is the insulator's conduction edge less the channel's. By our own rule, the glass's valence edge passes over one filled level for every 20 anions, which in oxides usually puts it 0.2 to 0.7 eV under the highest, and with nitrogen can put it further. Its conduction edge passes over up to as many empty levels that are spread over fewer than ten atoms.", "notes_on_the_results": {"why_null": "Most of this design's stacks have no gap, so charge can cross their interfaces and pin the line-up. The mean barriers are left null, as are those of each stack with no gap."}, "run_times": ["r²SCAN and HSE06 on the channel in our DFT code, 2 runs (3 to 12 atoms): 22 to 28 s each on 16 vCPUs (AMD EPYC, Intel Xeon).", "melt, quench and vibrations of the glass with PET-MAD, 6 runs (100 atoms): 1,671 to 2,107 s each on 4 vCPUs (AMD EPYC).", "r²SCAN relaxation of the glass in our DFT code, 6 runs (100 atoms): 109 to 633 s each on 16 vCPUs (AMD EPYC).", "levels of the glass in our DFT code, once with HSE06 and twice with dielectric-dependent PBE0, 6 runs (100 atoms): 277 to 577 s each on 16 vCPUs (AMD EPYC).", "melt and quench of the film with PET-MAD, 16 runs (123 atoms): 926 to 7,064 s each on 4 vCPUs (AMD EPYC, Intel Xeon).", "relaxation of the sheet on the film with PET-MAD and D3, 16 runs (159 atoms): 321 to 2,666 s each on 4 vCPUs (AMD EPYC, Intel Xeon).", "r²SCAN+rVV10 relaxation of the stack in our DFT code, 16 runs (159 atoms): 98 to 328 s each on 16 vCPUs (AMD EPYC, Intel Xeon)."]}